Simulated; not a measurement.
{"formula": "SrAl2O4", "space_group": "P6_122", "property": "dielectric response", "method": {"name": "r²SCAN perturbation theory, at 0 K", "program": "dft", "known_error": "In our tests against measurements, in r²SCAN, electronic permittivities of main-group and closed-shell compounds were typically 4% too high (65 crystals)."}, "notes": ["The indices and the reflectance, at normal incidence, hold well below the gap and above the vibrations, and the polarisability is by Clausius and Mossotti's relation. A single permittivity is a mean over directions, and the single index and the reflectance follow from the mean electronic permittivity. The principal indices are listed lowest first, and the birefringence is their spread.", "Tensors have x along a and y in the plane of a and b, and a Born tensor is that of the atom at its site's listed position, with a row for each direction of the field. An element's sites are numbered in the structure's order.", "The listed frequencies are harmonic, at Γ and transverse, with each degenerate set given once, and a negative one is imaginary. Stability away from Γ wasn't calculated.", "The remaining notes are on the crystal's structure and ground state.", "The gap in r²SCAN is typically 20 to 30% too narrow, by our tests."], "caution": "The crystal's structure or ground state is in some doubt; see the notes after the results.", "values": {"static_permittivity": null, "electronic_permittivity": 2.76, "ionic_permittivity": null, "refractive_index": 1.66, "principal_refractive_indices": [1.66, 1.663, 1.663], "birefringence": 0.003, "reflectance_below_the_gap": 0.062, "electronic_polarisability_Å3_per_formula_unit": 8.46, "static_permittivity_tensor": null, "electronic_permittivity_tensor": [[2.76, 0, 0], [0, 2.76, 0], [0, 0, 2.76]], "born_charges_e": [{"site": "Sr", "mean": 2.48, "tensor": [[2.55, 0, 0.15], [0, 2.29, 0], [0.18, 0, 2.6]]}, {"site": "Al", "mean": 2.48, "tensor": [[2.51, 0.02, 0], [0.07, 2.57, -0.05], [0.03, 0.02, 2.38]]}, {"site": "O1", "mean": -1.87, "tensor": [[-1.68, 0, 0], [0, -2.29, -0.3], [0, -0.35, -1.64]]}, {"site": "O2", "mean": -1.88, "tensor": [[-1.81, 0, 0.07], [0, -1.44, 0], [-0.04, 0, -2.4]]}, {"site": "O3", "mean": -1.85, "tensor": [[-1.94, -0.2, -0.32], [-0.19, -1.95, 0.03], [-0.35, 0.02, -1.66]]}], "infrared_active_frequencies_cm-1": [-59, 34, 50, 82, 98, 135, 137, 185, 187, 193, 226, 332, 362, 376, 406, 409, 428, 447, 451, 488, 595, 636, 664, 680, 766, 792, 799, 854, 867, 874, 936], "permittivity_that_each_adds": null, "other_optical_frequencies_cm-1": [40, 57, 58, 69, 79, 110, 123, 142, 143, 145, 158, 163, 183, 205, 211, 239, 259, 263, 291, 302, 304, 304, 349, 354, 360, 383, 404, 404, 426, 442, 445, 464, 496, 497, 596, 597, 598, 634, 640, 642, 684, 686, 797, 797, 800, 801, 804, 872, 876, 921, 927], "highest_polar_longitudinal_frequency_cm-1": 940}, "measured": ["Measured on Sr(AlO2)2 (P21): refractive index 1.649 (at 589 nm, least principal value).", "Measured on Sr(AlO2)2 (P21): refractive index 1.663 (at 589 nm, greatest principal value)."], "structure": {"cell": {"a": 5.131, "c": 25.206}, "sites": [["Sr", "6b", -0.0018, -0.0036, 0.25], ["Al", "12c", 0.2931, 0.6427, 0.6487], ["O", "6a", 0.6616, 0, 0], ["O", "6b", 0.4201, 0.8402, 0.25], ["O", "12c", 0.0096, 0.3692, 0.1837]], "relaxed_in": "r²SCAN", "starting_structure": "a calculated one from the Alexandria database"}, "ground_state": {"method": "r²SCAN", "program": "dft", "energy_above_hull_meV_per_atom": 11, "magnetic_order": "none"}, "notes_on_the_results": {"notes": ["The static permittivity is too unsure to count as a result. A vibration at Γ is imaginary, at 59i cm⁻¹, so in r²SCAN the crystal would distort, unless zero-point motion or heat holds it. The ions' response holds only at a minimum. Moving the atoms along the vibration at 59i cm⁻¹ would lower the space group to P6_1. From the electrons and the real vibrations alone, the static permittivity would be 12.7 in the plane of a and b and 7.79 along c, with a mean of 11.1. That leaves out a polar vibration that came out imaginary or at zero, so a real crystal's value may be far higher for a field along that vibration's dipole.", "The lowest optical vibration's kinetic energy is 76% O and 19% Sr, and the highest one's 73% O and 26% Al.", "By site, the lowest vibration's kinetic energy is 48% O3, 19% Sr, 15% O2 and 13% O1.", "The remaining notes are on the crystal's structure and ground state.", "The crystal lies 11 meV per atom above another structure of this formula, a measured one (COD 2002284) in space group P2_1."]}, "run_times": {"this_property": ["r²SCAN DFPT Γ-point phonons, permittivity and Born charges with their ground state (42 atoms, 25 k-points, further k-points of its own for the field's response): 81 s on 16 vCPUs (AMD EPYC)."]}}